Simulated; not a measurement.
{"formula": "Fe4O5", "space_group": "Cmcm", "property": "the elastic constants, and the bulk, shear and Young's moduli, in a hybrid", "method": {"name": "small strains in a hybrid, starting from the crystal as relaxed in HSEsol", "program": "dft", "run_in": "HSEsol", "in_general": "The crystal is strained slightly along each independent direction, in the hybrid that relaxed it and its own magnetic order. Each cell's atoms are relaxed on a coarse k-mesh, and r²SCAN's change of stress on a fine one corrects for that, except in a magnetic or correlated insulator, or where a strain nearly closes r²SCAN's gap. The moduli are Hill's means at 0 K. The DFT code relaxes the crystal and each strained cell's atoms, and gives the stresses. Our own scripts combine them and fit the constants.", "caveats": ["Those differ slightly, which adds to the error of any difference between the runs, and can by itself fail a check."]}, "structure": {"cell": {"a": 2.831, "b": 9.766, "c": 12.462}, "sites": [["Fe", "4a", 0, 0, 0], ["Fe", "4c", 0, 0.5024, 0.25], ["Fe", "8f", 0, 0.2595, 0.6189], ["O", "4c", 0, 0.844, 0.25], ["O", "8f", 0, 0.0922, 0.1434], ["O", "8f", 0, 0.3577, 0.0449]], "relaxed_in": "HSEsol", "starting_structure": "a measured one from the Crystallography Open Database"}, "values": {"bulk_modulus_in_GPa": 211, "shear_modulus_in_GPa": 89, "Young's_modulus_in_GPa": 235}, "notes_on_the_results": {"notes": ["The DFT code strained the relaxed crystal in HSEsol. Its largest moment is 3.80 μB. Its stresses are corrected for a coarse k-mesh by runs of r²SCAN. r²SCAN has next to no gap there, so a second coarse mesh checks that correction.", "Elastic constants in GPa (atoms relaxed under strains of about 2%, x along a and y in the plane of a and b, averaged over magnetic domains): C₁₁ = 377, C₁₂ = 138, C₁₃ = 130, C₂₂ = 383, C₂₃ = 153, C₃₃ = 306, C₄₄ = 86.2, C₅₅ = 59.7, C₆₆ = 98.5.", "A polycrystal, by Hill's mean: bulk modulus 211 GPa, shear modulus 89.4 GPa, Young's modulus 235 GPa, Poisson's ratio 0.31.", "With 40 k-points on the coarse mesh in place of 24, the bulk and shear moduli are 210 and 89.2 GPa, and single strains' stiffnesses move by up to 2%.", "Held at HSEsol's lattice and not its own, and with its atoms relaxed, r²SCAN gives a bulk modulus of 223 GPa and a shear modulus of 81.7 GPa."], "on_the_method": {"caveats": ["The DFT code strained the relaxed crystal in HSEsol. Its largest moment is 3.80 μB. Its stresses are corrected for a coarse k-mesh by runs of r²SCAN.", "With 40 k-points on the coarse mesh in place of 24, the bulk and shear moduli are 210 and 89.2 GPa, and single strains' stiffnesses move by up to 2%."]}}, "run_times": {"this_calculation": ["r²SCAN relaxation in a fixed cell for the elastic constants, 9 runs (18 atoms, 1,296 k-points, spin-polarised): from 9.0 min (7 steps) to 54 min (11 steps) on 16 vCPUs, summing to 3.6 h.", "HSEsol relaxation in a fixed cell for the elastic constants, 9 runs (18 atoms, 24 k-points, spin-polarised): from 5.5 min (5 steps) to 41 min (8 steps) on 16 vCPUs, summing to 2.4 h.", "r²SCAN single point for the elastic constants, 17 runs (18 atoms, spin-polarised): from 12 s (24 k-points) to 24 s (40 k-points) on 4 vCPUs (Intel Xeon), summing to 5.0 min.", "r²SCAN single point for the elastic constants, 9 runs (18 atoms, 1,296 k-points, spin-polarised): 1.8 to 5.3 min each on 16 vCPUs, summing to 30 min.", "HSEsol single point for the elastic constants, 8 runs (18 atoms, 40 k-points, spin-polarised): 2.4 to 11 min each on 16 vCPUs, summing to 49 min.", "Together these used 117 vCPU-hours."]}}